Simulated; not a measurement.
{"formula": "NiRh6Pt5", "space_group": "Immm", "property": "magnetic ground state among collinear orders", "method": {"name": "r²SCAN", "program": "dft", "known_error": "On metals of V to Ni other than oxides and halides in our tests, it told rightly whether a magnet has a net moment or is an antiferromagnet in 82 of 96, made strong magnets' net moments 14% too large on average, and gave moments to 13 of 22 that have no magnetic order. Its competing phases and elements may have used any of our builds. Put on one zero, their energies agreed within 0.13 meV per atom in nine of ten, but about one magnetic run in fifty ended in another state."}, "notes": ["The moments are spins alone, and a site's is that within a sphere whose radius is about 0.4 of its atom's shortest bond.", "A label such as Rh1 counts that element's sites, in the structure's order.", "The values with spin–orbit coupling rest on a further run, with no atom moved and the spins started along c. All the others leave it out.", "The polarisation is averaged over about 0.1 eV.", "Moments that are too large can reverse the polarisation's sign, as they do in iron.", "In our tests r²SCAN made most magnetic metals' net moments too large, a few by over half. A weak moment can be several times too large, and even a large one may not be real."], "caution": "Some of these results are doubtful; see the notes after them.", "values": {"magnetic_order": "ferromagnetic", "kind_of_order_is_decided_in_this_method": true, "net_moment_μB_per_formula_unit": 5.18, "magnetisation_T": 0.35, "site_moments_μB": {"Ni": 1.14, "Rh1": 0.51, "Rh2": 0.47, "Pt1": 0.34, "Pt2": 0.24, "Pt3": 0.26}, "spin_polarisation_at_fermi_level_percent": 0, "with_spin_orbit": {"sizes_of_spin_moments_μB": {"Ni": 1.1, "Rh": 0.39, "Pt": 0.21}, "net_spin_moment_μB_per_formula_unit": 4.29}, "without_it_on_the_same_k_points": {"sizes_of_spin_moments_μB": {"Ni": 1.14, "Rh": 0.44, "Pt": 0.25}, "net_spin_moment_μB_per_formula_unit": 4.87}, "list_of_orders": [{"order": "parallel spins", "energy_meV_per_magnetic_atom": 0}, {"order": "spins opposed in all of the Rh2–Rh2 pairs at 2.74 Å and none of the Ni–Ni pairs at 3.84 Å (0.2 to 0.5 μB on Rh)", "energy_meV_per_magnetic_atom": 64}, {"order": "spins opposed in all of the Ni–Ni pairs at 3.84 Å (0.1 μB on Rh)", "energy_meV_per_magnetic_atom": 112}]}, "structure": {"cell": {"a": 3.839, "b": 7.723, "c": 11.508}, "sites": [["Ni", "2a", 0, 0, 0], ["Rh", "4h", 0, 0.2565, 0.5], ["Rh", "8l", 0, 0.2465, 0.1651], ["Pt", "2d", 0.5, 0, 0.5], ["Pt", "4i", 0, 0, 0.3347], ["Pt", "4j", 0.5, 0, 0.1625]], "relaxed_in": "r²SCAN", "starting_structure": "a calculated one from the Alexandria database"}, "ground_state": {"method": "r²SCAN", "program": "dft", "energy_above_hull_meV_per_atom": 29}, "notes_on_the_results": {"notes": ["By their coarse meshes of k-points, the list's energies can be several meV off.", "This is the lowest state found from 16 collinear starts. The list's distances and energies, per Ni, are from rougher runs with fewer k-points, on the structure relaxed from parallel spins. With the two compared states relaxed and with the full k-points, the best other state lies 53 meV per Ni higher. Most of the moment lies outside the spheres of the atoms that count as magnetic, so these energies aren't couplings between those atoms' spins. The list leaves out the state without moments, which lies at +219."]}}